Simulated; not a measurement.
{"formula": "Ba3Sn2O7", "space_group": "I4/mmm", "property": "point defect", "of": {"defect": "Cl on O's site", "site": ["O", "4e", 0, 0, 0.3084]}, "method": {"name": "r²SCAN supercell at one k-point, searched from several starting structures in PBEsol, relaxed in VASP, given its energies by single points in our DFT code, corrected for its size, and set against HSE06's band edges", "program": "VASP 6.6.1 for the supercells' structures, with our DFT code for their energies, our DFT code for the band edges and the permittivity, and pydefect 0.10.1 for the correction", "known_error": "Twenty donors' levels were 0.15 eV from measured ones on average, but the seven deeper than 0.1 eV were 0.4 off and the worst 1.4; formation energies were 0.5 eV off for Schottky and Frenkel pairs, nearly all in halides, and a like calculation of neutral oxygen vacancies was 0.8 eV off. All those tests but the oxygen vacancies' had VASP's energies for the supercells, and not our DFT code's. The cells weren't relaxed again in our DFT code, which would usually change the energies only slightly."}, "notes": ["Charges from +1 to −1 were calculated, in a supercell of 108 atoms whose images lie 12.4 Å apart. There, at one mean-value k-point, away from Γ, VASP relaxed nine defect structures with PBEsol, and then, with r²SCAN, the best at each charge that the defect held. A relaxation stops, often at its first step in the second functional, once it is predicted to gain under 4 meV more in the first or 8 meV in the second, and that gain is counted. One that runs out of steps may have up to 50 meV left. The size correction (after Kumagai and Oba) uses a static permittivity of 14.0 to 18.8 by axis. Of three sites it is on the one that is lowest at a charge of +1, by 1.03 and 1.82 eV in PBEsol. Its other charges were started only there, and on another site its levels may differ.", "The remaining notes are on the crystal's structure and ground state.", "The gap in r²SCAN is typically 20 to 30% too narrow, by our tests."], "caution": "Some of these results are doubtful; see the notes after them.", "values": {"host_band_gap_eV": 3.54, "stable_charges": [1, 0], "further_charges_may_be_stable": true, "transition_levels": [{"charges": "+1/0", "above_valence_band_eV": 3.52, "below_conduction_band_eV": 0.02, "kind": "shallow donor"}], "formation_energy_with_fermi_level_at_valence_band_top_eV": {"+1": -1.26, "0": 2.26}, "formation_energy_with_fermi_level_in_mid_gap_eV": 0.51, "growth_for_these_energies": {"favours_the_defect": "most", "chemical_potentials_from_elements_at_0_K_eV": {"Cl": -3.06, "O": -3.16}, "in_equilibrium_with": ["elemental Sn", "solid Ba₄Sn₃O₁₀ (structure by analogy)", "solid Ba₄OCl₆ from the Materials Project"]}}, "structure": {"cell": {"a": 4.148, "c": 21.564}, "sites": [["Ba", "2a", 0, 0, 0], ["Ba", "4e", 0, 0, 0.1853], ["Sn", "4e", 0, 0, 0.4038], ["O", "2b", 0, 0, 0.5], ["O", "4e", 0, 0, 0.3084], ["O", "8g", 0, 0.5, 0.0952]], "relaxed_in": "r²SCAN", "starting_structure": "a calculated one from the Open Quantum Materials Database"}, "ground_state": {"method": "r²SCAN", "program": "our DFT code", "energy_above_hull_meV_per_atom": 0, "magnetic_order": "none"}, "notes_on_the_results": {"notes": ["Aligned by the mean electrostatic potential, HSE06's valence-band top lies 0.83 eV below r²SCAN's, and its conduction-band bottom 0.12 eV above r²SCAN's, whose gap is 2.59 eV with the supercell's settings. These values leave out spin–orbit coupling, which hardly changes the ground state's gap. Unless it is said below, a deep level stays put while those edges move, so its depth changes by that edge's shift.", "The formation energies and levels are from single points in our DFT code with r²SCAN, at the same k-point, on the structures that VASP relaxed: the perfect cell's and the defect's at a charge of +1. The elements' energies are our DFT code's too, as the chemical potentials are. The structures, the spins, the orbitals that decide which states count and the band masses are VASP's. So are r²SCAN's own gap and band edges above.", "The level (+1/0) is shallow: no deeper state of its electron was found by a search that began in PBEsol, and a hydrogen-like model with a calculated band mass of 0.37 free-electron masses binds it by roughly 0.017 eV.", "At a charge of +1, it has 1 Sn at 2.52 Å, 5 Ba at 2.78 to 3.09 Å and 4 O at 3.05 Å, where O had 1 Sn at 2.06 Å, 5 Ba at 2.65 to 2.94 Å and 4 O at 2.94 Å.", "At a charge of −1 the extra electrons spread widely from each of the search's usual starting structures that settled in PBEsol, whose conduction band lies too low. So two distorted starting structures were relaxed again at a k-point where that band lies 0.77 eV higher. None gave a settled structure with those electrons localised in the gap. A DX centre isn't ruled out.", "Cl₂ and O₂ are taken as no richer than at 1000 K and 1 bar, and all else is at 0 K. With the Fermi level less than 1.26 eV above the valence-band top its energy is below zero, so it would form until it had pushed the Fermi level back. The supercell's shape and volume were held, and the strain around this Cl reaches its images, so the formation energies may be too high or too low.", "Only the nearest neighbours are listed, so longer bonds may be left out. HSE06 often makes so wide a gap too narrow, by a few tenths of an eV or, in the widest, by over 2 eV, so levels may lie further from one edge or both than is given, and one just inside the true gap may be missed. The edges' error also passes into the formation energies of charged states, and of those with a shallow or localised carrier."]}, "run_times": {"this_property": ["Our DFT code, r²SCAN single point, 3 runs: from 6 s (12 atoms, 64 k-points) to 54 s (108 atoms, 1 k-point, charged cell) on 4 vCPUs (Intel Xeon), summing to 87 s.", "Our DFT code, HSE06 single point with band energies (12 atoms, 64 k-points, bands at 1 k-point): 16 min on 16 vCPUs (Intel Xeon).", "Our DFT code, r²SCAN single point with band energies (12 atoms, 147 k-points, bands at 4 k-points): 6 s on 4 vCPUs (AMD EPYC).", "Our DFT code, r²SCAN DFPT Γ-point phonons, permittivity and Born charges with their ground state (12 atoms, 100 k-points, further k-points of its own for the field's response): 27 s on 16 vCPUs (AMD EPYC).", "pydefect, finite-size charge corrections, 9 runs: 2 to 3 s each on 4 vCPUs, summing to 19 s.", "Its runs, timed or not, include those on the perfect crystal, and any on an element, but not those behind its hull of competing phases."]}}